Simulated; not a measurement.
{"formula": "VCoPt3", "space_group": "C2/c", "property": "orbital make-up of the electronic states", "method": {"name": "r²SCAN, with Löwdin's projections of the states", "program": "our DFT code", "known_error": "In our tests on 61 crystals, our DFT code and VASP agreed within 0.05 eV on a centre and 1 point on a share nine times in ten, but another choice of orbitals often changes a share by 10 to 60% of itself, and typically moves a centre by 0.1 eV, or by 0.3 for an early metal's d and 0.7 for a metal's p."}, "notes": ["Our DFT code projects the states on free atoms' orbitals, made orthogonal by Löwdin's method, and our own script averages over energy, so counts and shares are approximate.", "A shell's centre is the mean energy of the middle 80% of its filled states, over all its element's atoms, and its marks are the means around their 10% and 90% points. Its count includes its share of the bonds, so a formally empty shell has one too.", "Energies are from the Fermi level, and states are counted down to −12 eV, or −17 for V 3d. A shell may have gaps between its marks, so its centre is a mean and needn't be a level. Weight in a distant band can pull a mark far out, and the centre too.", "Densities of states are of both spins, and are converged to about 5%, except beside narrow peaks and in dips. Those at the Fermi level are averaged over about 0.1 eV, so beside a steep edge they take in its tail.", "The rest of the states lies in shells that aren't named, such as most elements' outer s, or in no orbital, as between the atoms. Most metals' empty p shells aren't projected on, so their neighbours' counts and shares take in part of that weight.", "These states are calculated without spin–orbit coupling, which would split Pt 5d.", "The remaining notes are on the crystal's structure and ground state.", "r²SCAN puts the magnetic metals Cr, Fe and Co too low in energy beside many of their compounds, so one that has been made can seem unstable, most of all where that element is among its competing phases.", "r²SCAN can give a metal moments that are too large, or that the real one lacks, and can choose the wrong order."], "structure": {"cell": {"a": 4.639, "b": 13.871, "c": 4.628, "beta": 108.32}, "sites": [["V", "4e", 0, 0.1474, 0.25], ["Co", "4e", 0, 0.35, 0.25], ["Pt", "4e", 0, 0.5571, 0.25], ["Pt", "4e", 0, 0.7496, 0.25], ["Pt", "4e", 0, 0.9441, 0.25]], "relaxed_in": "r²SCAN", "starting_structure": "a calculated one from the Alexandria database"}, "values": {"filled_shells": {"V 3d": {"electrons_per_atom": 3.8, "centre_eV": -2.27, "lower_mark_eV": -5.7, "upper_mark_eV": -0.3}, "Co 3d": {"electrons_per_atom": 7.6, "centre_eV": -2.79, "lower_mark_eV": -5.2, "upper_mark_eV": -0.8}, "Pt 5d": {"electrons_per_atom": 8.9, "centre_eV": -3.94, "lower_mark_eV": -6.2, "upper_mark_eV": -1.4}}, "states_at_the_fermi_level_per_eV_per_atom": 0.71, "mean_states_per_eV_per_atom_in_ranges_from_the_fermi_level": {"−1.5 to 0 eV": 0.95, "−0.3 to 0 eV": 0.64, "0 to 0.3 eV": 0.77, "0 to 1.5 eV": 0.98}, "shares_at_the_fermi_level_percent": {"V 3d": 34, "Pt 5d": 33, "Co 3d": 23, "the rest": 10}, "states_at_the_fermi_level_per_eV_per_atom_of_its_element": {"V 3d": 1.21, "Co 3d": 0.8, "Pt 5d": 0.4}}, "ground_state": {"method": "r²SCAN", "program": "our DFT code", "energy_above_hull_meV_per_atom": 44, "magnetic_order": "antiferromagnetic"}, "notes_on_the_results": {"notes": ["Within 1.5 eV of the Fermi level the density of states, per eV and atom and averaged over about 0.1 eV, is highest (1.26) at −1.45 eV. Within 1.5 eV of the Fermi level it is lowest (0.59) at −0.15 eV."]}, "run_times": {"this_property": ["Our DFT code, r²SCAN single point with density of states (20 atoms, 175 k-points, 1,170-point k-mesh for the density of states, spin-polarised): 3.7 min on 16 vCPUs (AMD EPYC)."]}}